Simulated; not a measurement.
{"material": "amorphous As₃₁Ge₂₄Se₃₇Te₈", "nominal_atomic_percent": {"As": 31.0, "Ge": 24.0, "Se": 37.0, "Te": 8.0}, "how_its_cells_were_made": "A learned potential (a NEP) cooled 6 melts of about 100 atoms (starting temperature 1200 K) at 0.7 K/ps, under 0.3 GPa, and another, PET-MAD, annealed them. VASP, in r²SCAN+rVV10 without spin, then relaxed each glass's atoms and volume at 0 K. The melts were cooled under a load, which was chosen to bring six trial glasses near their measured densities. So fast a quench leaves more disorder than a real glass has, and the composition may really crystallise or unmix.", "cell": "Number 3 of 6. One cell's values scatter about the glass's.", "atoms_in_the_cell": {"As": 30, "Ge": 23, "Se": 36, "Te": 8}, "structure": {"method": "A learned potential's quench, last relaxed in r²SCAN+rVV10 by our DFT code.", "cubic_cell_side_angstrom": 14.076, "positions_angstrom": {"As": [[11.49, 5.86, 9.39], [9.89, 10.05, 3.76], [12.24, 0.9, 9.01], [0.07, 7.71, 10.86], [2.75, 2.37, 1.07], [0.04, 4.94, 5.56], [9.1, 5.37, 0.54], [4.39, 4.04, 0.44], [13.52, 10.36, 1.7], [12.04, 7.08, 2.34], [2.15, 13.83, 7.41], [9.41, 1.95, 5.81], [14.0, 5.8, 9.31], [2.24, 12.85, 13.85], [9.9, 13.69, 6.14], [1.77, 13.31, 9.82], [9.9, 2.97, 8.01], [2.34, 10.14, 8.58], [4.88, 9.02, 3.24], [2.5, 8.12, 10.74], [12.74, 8.44, 0.3], [9.47, 9.41, 10.11], [9.65, 10.33, 6.26], [3.57, 0.78, 13.35], [0.14, 3.18, 7.31], [2.29, 3.28, 9.95], [8.41, 4.93, 7.09], [3.58, 11.71, 10.02], [1.7, 11.55, 6.52], [10.57, 9.43, 13.85]], "Ge": [[9.72, 7.91, 12.06], [11.43, 12.69, 13.22], [3.04, 1.1, 10.88], [3.7, 12.27, 1.77], [11.39, 2.78, 4.5], [11.29, 8.28, 8.93], [9.2, 1.32, 13.6], [12.54, 2.01, 13.01], [6.35, 2.97, 1.45], [3.54, 2.0, 3.56], [7.69, 8.18, 8.87], [6.15, 12.36, 1.12], [5.39, 13.09, 9.04], [12.25, 1.7, 1.33], [11.91, 12.23, 1.51], [3.64, 11.28, 12.54], [4.47, 9.08, 7.91], [12.31, 13.88, 6.92], [7.54, 9.04, 6.51], [5.46, 5.95, 5.59], [9.1, 13.69, 8.5], [0.84, 3.97, 0.72], [3.79, 5.83, 1.99]], "Se": [[7.94, 5.82, 9.27], [6.69, 10.55, 2.72], [11.03, 13.0, 9.67], [13.32, 11.63, 6.55], [11.72, 4.91, 5.69], [4.48, 6.73, 7.61], [5.84, 10.91, 13.12], [9.94, 1.55, 1.79], [3.42, 5.71, 4.33], [9.11, 13.15, 12.87], [13.36, 9.42, 9.29], [1.49, 6.21, 1.26], [5.4, 0.75, 10.62], [10.12, 12.34, 3.1], [11.33, 6.16, 11.79], [11.95, 10.64, 12.2], [5.19, 7.56, 1.3], [13.14, 3.66, 2.28], [9.7, 7.38, 1.84], [4.52, 13.72, 6.93], [2.53, 3.02, 7.55], [2.88, 10.12, 2.49], [10.71, 8.17, 6.6], [7.76, 4.63, 2.4], [13.44, 13.95, 2.25], [7.48, 12.0, 9.13], [5.85, 1.28, 2.97], [5.57, 10.37, 6.29], [7.08, 2.29, 13.35], [13.21, 13.96, 12.26], [0.08, 3.68, 12.52], [6.33, 3.88, 6.4], [8.24, 1.71, 9.18], [2.06, 9.51, 12.65], [10.47, 2.69, 12.13], [5.73, 9.03, 9.97]], "Te": [[7.45, 7.3, 4.58], [2.65, 13.59, 3.77], [13.71, 1.45, 5.35], [3.24, 6.04, 12.24], [12.51, 9.27, 3.94], [0.35, 7.05, 7.06], [7.55, 6.81, 13.0], [4.55, 4.44, 10.46]]}}, "density": {"method": "The volume that VASP's r²SCAN+rVV10 gave after the learned potential's quench.", "known_error": "It was about 4% under the measured density in 32 chalcogenide glasses and films.", "g_per_cm3": 4.63}, "thermal_conductivity": {"method": "Calculated by the harmonic theory of Allen and Feldman, in r²SCAN+rVV10 without spin, by our plane-wave PAW DFT code. That relaxed the cell's atoms again at its volume, to 0.003 eV/Å, and found its force constants by perturbation theory, at 300 eV and Γ. They were interpolated to 4×4×4 wavevectors, with the long-ranged forces of the Born charges. A mode's diffusivity sums its couplings to the others by the heat flux, and we gave that sum's delta function a Gaussian's standard deviation of 0.43 meV, which is four spacings of the lower half of the modes. The modes have Bose–Einstein statistics, and the structure is frozen at every temperature. Anharmonicity, the long free paths of sound waves, any electrons' heat and a film's interfaces are left out.", "known_error": "It usually reads low, and it failed its check on changes. For about 35 chalcogenide glasses and films at room temperature, it gave a median of about 0.75 of the measured value, and 0.6 to 1.15 for eight in ten. Most bulk selenides read about 0.7, as did Ge₂Sb₂Te₅, the best-measured film, while one laboratory's films and two Te-rich glasses mostly read high. It followed the changes among bulk Ge–Ga–Se glasses, but among like tellurides it did worse than assuming none. Other temperatures are unchecked, and many such glasses soften or crystallise below 600 K.", "at_300_k_w_per_m_k": 0.154, "along_x_y_and_z_at_300_k_w_per_m_k": [0.151, 0.174, 0.138], "by_temperature_w_per_m_k": {"100 K": 0.139, "150 K": 0.147, "200 K": 0.151, "250 K": 0.153, "300 K": 0.154, "400 K": 0.155, "500 K": 0.156, "600 K": 0.156}}, "dielectric_response": {"method": "Perturbation theory in r²SCAN+rVV10 by our DFT code, on one shifted k-point, with the ions' part from the harmonic modes at Γ. One soft mode can dominate that part in a cell.", "known_error": "These weren't checked against measurements, and defect levels in a quenched cell's gap can inflate them. In 99 chalcogenide cells the electronic constant was a median 6% above that of a method in VASP, and the static one 9%. In this cell, the program warned that the k-points may be too few for this response.", "electronic_dielectric_constant": 10.2, "static_dielectric_constant": 14.7, "mean_born_charges_e": {"As": 0.4, "Ge": 1.99, "Se": -1.49, "Te": -0.53}}, "run_times": ["r²SCAN+rVV10 relaxation, perturbation theory with a field and Allen–Feldman sums in our DFT code (97 atoms): 1,016 s on 16 vCPUs (AMD EPYC)."]}